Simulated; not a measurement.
{"formula": "Ca3Au2In3", "space_group": "P-62m", "property": "electric field gradients and quadrupole couplings", "method": {"name": "r²SCAN", "program": "dft", "known_error": "These runs use's own PAW data, which differ from the ground state's."}, "notes": ["The gradients are for atoms at rest. Vzz is the tensor's principal value of largest size. A coupling is the size of eQVzz/h, for the isotope's tabulated quadrupole moment Q (Stone, IAEA, INDC(NDS)-0833, 2021).", "Spin–orbit coupling is left out, which can move the gradients at and beside Au and In. In our tests it moved some heavy elements' by next to nothing, and Bi's in Bi₂Se₃ by over half."], "caution": "Some of these results are doubtful; see the notes after them.", "values": {"sites": {"Ca": {"Vzz_1e21_V_per_m2": 1.35, "asymmetry": 0.21, "isotope": "43Ca", "quadrupole_coupling_size_MHz": 1.33, "highest_NQR_line_MHz": 0.284}, "Au": {"Vzz_1e21_V_per_m2": 30.4, "asymmetry": 0.0, "Vzz_axis": "along c", "isotope": "197Au", "quadrupole_coupling_size_MHz": 402, "highest_NQR_line_MHz": 201}, "In": {"Vzz_1e21_V_per_m2": -9.33, "asymmetry": 0.92, "isotope": "115In", "quadrupole_coupling_size_MHz": 174, "highest_NQR_line_MHz": 27.0}}}, "structure": {"cell": {"a": 7.763, "c": 3.889}, "sites": [["Ca", "3f", 0.4092, 0, 0], ["Au", "2d", "1/3", "2/3", 0.5], ["In", "3g", 0.7669, 0, 0.5]], "relaxed_in": "r²SCAN", "starting_structure": "a calculated one from the Alexandria database"}, "ground_state": {"method": "r²SCAN", "program": "dft", "energy_above_hull_meV_per_atom": 47, "magnetic_order": "none"}, "notes_on_the_results": {"notes": ["By Löwdin's projections in the DFT code, Au's d orbitals hold 9.67 electrons, and dxy + dx²−y² − (dxz + dyz)/2 − dz² is −0.01, with z along the axis of Vzz. These counts move charge from anions to cations, so they compare only between sites with like neighbours, and to about 0.03 electron. A positive imbalance makes Vzz more positive, but uneven p orbitals, which aren't counted, often outweigh it.", "The gradient at Au is less sure than the known error says. Those of linear gold(I) were 11 to 38% too small, and those of square-planar gold(III) up to 1.9 mm/s off, most of all where the measured one is near zero.", "At Ca and In, a coarser mesh of k-points may change the gradient by up to a quarter, or by 0.04 × 10²¹ V/m² where it is small.", "Where the asymmetry is near 1, Vzz's sign and axis say little."]}, "run_times": {"this_property": ["r²SCAN single point with electric field gradients (8 atoms, 2,541 k-points): 84 s on 4 vCPUs (Intel Xeon).", "r²SCAN single point with electric field gradients on a coarser k-mesh as a check (8 atoms, 1,024 k-points): 36 s on 4 vCPUs (Intel Xeon).", "r²SCAN single point (8 atoms, 637 k-points): 27 s on 4 vCPUs (AMD EPYC).", "Together these used 9.8 vCPU-minutes."]}}